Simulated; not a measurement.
{"formula": "Fe2Ge3", "space_group": "R-3c", "property": "Bader charges", "method": {"name": "r²SCAN, with Bader's analysis of the density", "program": "our DFT code", "known_error": "In our tests on over 100 crystals, our DFT code's and VASP's mean charges of an element differed by 0.01 e in the median, and by about 0.3 e at most, in perchlorates, where our DFT code's match a calculation with all the electrons."}, "notes": ["A Bader charge is not an oxidation state: in a salt it's usually smaller, and in an alloy it also counts how the atoms share the space.", "Our own script averages the atoms' charges, and gives any maximum of the density on a bond between two like atoms of a non-metal or metalloid to those atoms.", "Electrons between the atoms, as in an electride, count as an atom's unless the density has a maximum there.", "The remaining notes are on the crystal's structure and ground state.", "r²SCAN puts the magnetic metals Cr, Fe and Co too low in energy beside many of their compounds, so one that has been made can seem unstable, most of all where that element is among its competing phases.", "r²SCAN can give a metal moments that are too large, or that the real one lacks, and can choose the wrong order."], "caution": "The crystal's structure or ground state is in some doubt; see the notes after the results.", "values": {"mean_charges_e": {"Fe": 0.06, "Ge": -0.04}, "mean_basin_volumes_Å3": {"Fe": 12.2, "Ge": 17.8}}, "structure": {"cell": {"a": 5.466, "c": 18.036}, "sites": [["Fe", "12c", 0, 0, 0.1696], ["Ge", "18e", 0.3549, 0, 0.25]], "relaxed_in": "r²SCAN", "starting_structure": "a calculated one from the Open Quantum Materials Database"}, "ground_state": {"method": "r²SCAN", "program": "our DFT code", "energy_above_hull_meV_per_atom": 243, "magnetic_order": "antiferromagnetic"}, "notes_on_the_results": {"notes": ["The remaining notes are on the crystal's structure and ground state.", "Another structure of this formula, one built by analogy with a form of Ru₂Ge₃, in space group Pcca, lies 99 meV per atom below the crystal."]}, "run_times": {"this_property": ["Our DFT code, r²SCAN single point with Bader charges (10 atoms, 675 k-points, spin-polarised): 54 s on 16 vCPUs (AMD EPYC)."]}}